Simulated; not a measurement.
{"material": "amorphous SiO₂/largely crystalline HfO₂ with an oxide layer of 75% Li and 25% Pr", "family": "dipole layers between amorphous silica and largely crystalline hafnia", "design": {"dopant": "Pr", "codopant": "Li", "share": 75}, "added_cations_1e14_per_cm2": {"Li": 5.44, "Pr": 1.81}, "method": "Learned potentials made this structure. NEP89 quenched the two films, and PET-MAD relaxed them, and then, with every mass set to 25 u, melted the middle of the stack at 5000 K, held it at 3200 K for 4.5 ps, cooled it to 1400 K in 9 ps and then to 100 K, and relaxed it. r²SCAN in our DFT code at 500 eV (PAW, Γ point, dipole correction) then relaxed it for up to 12 steps, towards 0.12 eV/Å. Atoms tagged 0 stayed where the potentials put them, and those tagged 2 moved as one body. The undoped stacks' and crystalline oxides' values were calculated beforehand in our DFT code, with the same PAW files. A threshold shift is the vacuum step of a blank, which is the same stack with a layer of HfO₂, less this stack's. The learned potential is poor for open 4f shells, so it melted La in place of Pr, and only the DFT relaxation tells the two apart. There Pr is trivalent, with its 4f electrons held in the core, so their levels are left out of the gap.", "check_against_measurements": "This method missed its check: for six elements, differences between mean shifts were 0.32 V off, where 0.25 was allowed and predicting no change gives 0.44. That supports a large change's direction, and not its size. The other quantities are unchecked. No measured shift was compared for Li. No measured shift was compared for Pr.", "limits": "There is no silicon channel, gate metal or fixed charge, and the layer was put at the interface by hand. The potentials have no explicit long-range electrostatics. PET-MAD's energies favour large dipoles more than r²SCAN's do, so it probably exaggerates differences between layers. The slab's free faces can set its gap. The melt's height is fixed by an assumed volume for each oxide, which the added thickness mostly repeats.", "note": "This is one small glass. Its step scatters from glass to glass by 0.6 to 1.2 V, depending on the layer, so only the mean of many is a prediction. A state's shares are as our DFT code divides it among the atoms, and another division would give other shares.", "caution": "Some of these results are doubtful; see the notes after them.", "zero_of_the_shifts": "The blank only adds HfO₂ to HfO₂, which should shift nothing, yet its vacuum step lies 0.26 ± 0.05 V from that of the stack with no layer, for an unknown cause. So the zero of these shifts is unsure by about that much, and those from the blank were mostly more negative than the measured ones.", "threshold_shift_of_all_cells_V": {"mean": -0.906, "standard_error": 0.068, "cells": 128, "mean_from_the_stack_with_no_layer": -0.641}, "r2SCAN": {"vacuum_step_hafnia_less_silica_eV": -1.115, "slab_gap_eV": 3.803, "highest_filled_state_shares": {"O": 0.93, "Si": 0.05, "Hf": 0.0, "Li": 0.02, "Pr": 0.0}, "lowest_empty_state_shares": {"O": 0.4, "Si": 0.0, "Hf": 0.6, "Li": 0.0, "Pr": 0.0}, "threshold_shift_V": -0.587, "largest_force_left_eV_per_angstrom": 0.092, "dopants": {"Li": {"effective_coordination_number": 2.82, "oxygen_bond_angstrom": 1.983, "share_of_its_oxygens_on_Si": 0.5, "share_of_its_oxygens_on_Hf": 0.61}, "Pr": {"effective_coordination_number": 4.95, "oxygen_bond_angstrom": 2.393, "share_of_its_oxygens_on_Si": 0.5, "share_of_its_oxygens_on_Hf": 0.6}}, "Si_O_Si_bridges": 42, "oxygens_on_one_Si": 12, "O_O_bonds": 0}, "structure_from_the_learned_potentials": {"cell_angstrom": [10.5, 10.5, 28.0], "elements": "O O O O O Si Si Si Si O Si Si O O O O O O O O Si Si O O Si Si O O O O Si O O Si Si O O Si O O Si Si Si Si O Si O O O O O O Si Si O O O Si O O O O O Si O O O O O Si O O Hf O Hf Hf Hf Hf O O O O O O O O O O O Hf O O O O O O O O O O O O O O Hf Hf Hf O O O O O Hf Hf Hf O O O O O Hf Hf Hf Hf Hf Hf O Hf O Hf Hf O O O O O Hf Hf O O Hf O O O Li O O O Li Li O Pr Li Pr Li Li O O", "tags": "01101001111001001110010101100011110000111111101110000111000000000011100122111121112121122122212112121221121221212121121212212222112211112122211211111111111111", "positions_angstrom": [[1.5, 6.109, 8.69], [7.219, 5.576, 10.348], [2.253, 5.927, 13.846], [9.453, 1.032, 5.363], [9.309, 9.359, 13.139], [4.208, 8.184, 6.368], [9.647, 2.476, 6.158], [8.707, 5.835, 11.0], [9.444, 7.739, 12.996], [5.568, 7.702, 12.455], [6.858, 4.215, 9.502], [3.072, 6.487, 8.556], [7.533, 4.379, 8.059], [9.019, 4.588, 11.974], [8.498, 3.562, 5.744], [2.8, 2.696, 7.682], [2.129, 1.404, 9.97], [8.672, 1.935, 12.167], [2.929, 8.258, 12.687], [9.347, 2.106, 7.721], [7.524, 4.675, 6.473], [9.734, 3.197, 12.433], [7.769, 8.031, 7.802], [2.871, 3.829, 10.644], [6.704, 9.218, 7.831], [0.246, 7.091, 9.054], [8.414, 7.171, 11.873], [3.265, 4.152, 5.598], [8.193, 6.123, 6.088], [9.105, 8.671, 5.562], [2.096, 2.536, 11.23], [2.72, 1.95, 12.588], [9.044, 0.67, 9.896], [4.458, 8.818, 12.628], [9.963, 10.041, 5.874], [0.976, 9.902, 5.355], [5.645, 8.907, 6.646], [2.952, 1.328, 8.546], [4.422, 9.917, 11.323], [10.132, 3.286, 13.97], [9.058, 10.288, 14.448], [1.753, 7.41, 13.428], [7.947, 1.553, 10.773], [4.192, 4.776, 10.666], [9.767, 6.039, 9.851], [2.338, 2.895, 6.125], [6.504, 0.796, 10.767], [3.815, 6.29, 10.046], [5.274, 4.033, 9.644], [3.351, 7.867, 7.721], [0.69, 3.065, 5.993], [9.98, 10.101, 7.496], [4.397, 5.188, 6.236], [5.284, 10.46, 10.056], [5.928, 9.155, 9.287], [4.877, 4.878, 12.092], [5.934, 4.643, 6.033], [2.359, 10.478, 5.97], [3.961, 5.355, 7.804], [3.424, 9.337, 5.548], [2.252, 0.192, 7.602], [2.692, 1.472, 5.375], [4.458, 0.77, 8.81], [8.807, 7.499, 6.695], [10.143, 7.243, 7.558], [4.354, 6.725, 5.621], [0.577, 8.426, 9.779], [6.877, 3.672, 15.015], [7.668, 2.958, 10.066], [9.003, 0.622, 8.278], [7.481, 0.161, 7.848], [1.328, 8.221, 14.772], [3.897, 5.12, 22.216], [5.047, 3.369, 22.641], [7.742, 8.777, 18.437], [7.811, 1.521, 18.469], [0.821, 5.018, 18.061], [2.169, 8.564, 18.498], [10.297, 3.379, 22.645], [3.512, 6.042, 17.716], [6.985, 3.397, 18.905], [1.365, 3.299, 19.04], [2.605, 3.377, 22.592], [1.221, 6.821, 19.037], [5.367, 5.12, 20.827], [1.762, 1.179, 16.724], [9.449, 4.626, 17.892], [5.366, 8.622, 20.825], [10.293, 10.378, 22.64], [5.972, 10.472, 15.51], [7.851, 10.376, 22.591], [7.893, 8.626, 20.633], [5.368, 1.624, 20.822], [9.284, 1.931, 17.179], [2.602, 10.374, 22.588], [1.855, 3.942, 16.572], [6.413, 8.837, 16.783], [2.646, 1.629, 20.633], [4.49, 6.913, 15.351], [2.644, 8.628, 20.628], [1.647, 10.479, 19.002], [5.044, 10.372, 22.638], [5.042, 6.87, 22.64], [9.071, 7.048, 14.411], [10.105, 7.582, 16.061], [1.232, 10.379, 21.115], [5.456, 3.088, 16.259], [7.895, 5.125, 20.636], [10.293, 6.875, 22.641], [7.544, 0.363, 14.394], [7.85, 6.879, 22.591], [10.311, 0.758, 14.837], [6.485, 3.373, 21.115], [10.427, 0.297, 16.958], [1.235, 3.379, 21.117], [6.628, 10.389, 19.06], [6.526, 7.024, 18.976], [7.897, 1.628, 20.634], [9.114, 10.252, 18.486], [7.854, 3.376, 22.592], [2.866, 5.572, 15.729], [3.894, 8.622, 22.214], [9.145, 8.625, 22.219], [7.674, 5.279, 18.389], [6.481, 6.872, 21.116], [9.148, 5.125, 22.22], [2.6, 6.877, 22.584], [3.9, 1.622, 22.216], [6.207, 5.342, 17.018], [2.579, 1.885, 18.428], [6.483, 10.374, 21.115], [0.116, 8.628, 20.829], [6.568, 1.378, 16.883], [9.106, 9.445, 15.872], [4.661, 1.497, 15.225], [4.198, 2.876, 18.018], [9.148, 1.628, 22.22], [5.115, 7.165, 17.222], [0.118, 1.631, 20.829], [2.646, 5.122, 20.631], [1.23, 6.876, 21.112], [8.772, 7.181, 17.601], [4.675, 9.716, 14.002], [0.116, 5.126, 20.827], [5.998, 7.239, 10.721], [4.142, 4.172, 15.122], [0.948, 6.192, 16.424], [3.722, 8.755, 17.341], [3.1, 8.858, 15.39], [4.273, 1.123, 13.321], [0.424, 7.322, 12.49], [5.943, 5.561, 13.909], [8.648, 2.922, 15.302], [1.686, 2.464, 14.741], [0.913, 10.093, 10.061], [3.942, 4.716, 19.039], [0.526, 2.891, 11.475], [0.722, 8.882, 17.204]]}, "structure_after_r2SCAN": {"cell_angstrom": [10.5, 10.5, 28.0], "elements": "O O O O O Si Si Si Si O Si Si O O O O O O O O Si Si O O Si Si O O O O Si O O Si Si O O Si O O Si Si Si Si O Si O O O O O O Si Si O O O Si O O O O O Si O O O O O Si O O Hf O Hf Hf Hf Hf O O O O O O O O O O O Hf O O O O O O O O O O O O O O Hf Hf Hf O O O O O Hf Hf Hf O O O O O Hf Hf Hf Hf Hf Hf O Hf O Hf Hf O O O O O Hf Hf O O Hf O O O Li O O O Li Li O Pr Li Pr Li Li O O", "tags": "01101001111001001110010101100011110000111111101110000111000000000011100122111121112121122122212112121221121221212121121212212222112211112122211211111111111111", "positions_angstrom": [[1.5, 6.109, 8.69], [7.125, 5.648, 10.244], [2.031, 6.132, 13.698], [9.453, 1.032, 5.363], [9.073, 9.587, 12.938], [4.208, 8.184, 6.368], [9.647, 2.476, 6.158], [8.589, 5.961, 10.916], [9.224, 7.963, 12.842], [5.384, 7.817, 12.427], [6.818, 4.228, 9.481], [3.072, 6.487, 8.556], [7.533, 4.379, 8.059], [8.886, 4.715, 11.892], [8.498, 3.562, 5.744], [2.8, 2.696, 7.682], [2.092, 1.447, 9.947], [8.657, 2.032, 12.145], [2.742, 8.449, 12.539], [9.347, 2.106, 7.721], [7.524, 4.675, 6.473], [9.661, 3.358, 12.339], [7.769, 8.031, 7.802], [2.822, 3.894, 10.575], [6.704, 9.218, 7.831], [0.266, 7.124, 9.043], [8.229, 7.32, 11.728], [3.265, 4.152, 5.598], [8.193, 6.123, 6.088], [9.105, 8.671, 5.562], [1.989, 2.633, 11.144], [2.553, 2.065, 12.531], [9.036, 0.694, 9.898], [4.29, 8.958, 12.562], [9.963, 10.041, 5.874], [0.976, 9.902, 5.355], [5.645, 8.907, 6.646], [2.952, 1.328, 8.546], [4.34, 10.019, 11.252], [10.072, 3.551, 13.863], [8.837, 10.56, 14.225], [1.55, 7.622, 13.285], [7.939, 1.587, 10.76], [4.177, 4.782, 10.634], [9.726, 6.143, 9.843], [2.338, 2.895, 6.125], [6.511, 0.802, 10.754], [3.845, 6.315, 10.029], [5.239, 4.004, 9.62], [3.351, 7.867, 7.721], [0.69, 3.065, 5.993], [9.98, 10.101, 7.496], [4.397, 5.188, 6.236], [5.293, 10.484, 10.034], [5.92, 9.157, 9.286], [4.854, 4.889, 12.056], [5.934, 4.643, 6.033], [2.359, 10.478, 5.97], [3.961, 5.355, 7.804], [3.424, 9.337, 5.548], [2.252, 0.192, 7.602], [2.692, 1.472, 5.375], [4.458, 0.77, 8.81], [8.807, 7.499, 6.695], [10.143, 7.243, 7.558], [4.354, 6.725, 5.621], [0.663, 8.463, 9.721], [6.714, 3.926, 14.973], [7.636, 2.981, 10.051], [9.003, 0.622, 8.278], [7.481, 0.161, 7.848], [1.147, 8.45, 14.624], [3.638, 5.459, 22.034], [4.788, 3.708, 22.459], [7.486, 9.104, 18.275], [7.595, 1.843, 18.287], [0.576, 5.341, 17.923], [1.911, 8.906, 18.322], [10.038, 3.718, 22.463], [3.257, 6.381, 17.582], [6.735, 3.724, 18.681], [1.076, 3.607, 18.875], [2.346, 3.716, 22.41], [0.953, 7.166, 18.857], [5.109, 5.459, 20.645], [1.542, 1.45, 16.54], [9.202, 4.954, 17.718], [5.108, 8.961, 20.642], [10.035, 10.717, 22.458], [5.774, 10.747, 15.352], [7.593, 10.715, 22.408], [7.635, 8.965, 20.451], [5.109, 1.962, 20.64], [9.065, 2.252, 16.988], [2.343, 10.713, 22.405], [1.668, 4.224, 16.477], [6.171, 9.14, 16.622], [2.387, 1.968, 20.45], [4.222, 7.214, 15.206], [2.386, 8.966, 20.446], [1.383, 10.817, 18.823], [4.785, 10.712, 22.455], [4.783, 7.21, 22.457], [8.84, 7.308, 14.27], [9.864, 7.868, 15.915], [0.974, 10.718, 20.932], [5.242, 3.336, 16.135], [7.636, 5.464, 20.453], [10.034, 7.214, 22.459], [7.31, 0.611, 14.185], [7.592, 7.218, 22.408], [10.107, 1.006, 14.622], [6.227, 3.712, 20.933], [10.183, 0.602, 16.732], [0.977, 3.718, 20.934], [6.382, 10.721, 18.884], [6.264, 7.35, 18.802], [7.638, 1.967, 20.452], [8.862, 10.567, 18.266], [7.595, 3.715, 22.41], [2.628, 5.862, 15.6], [3.636, 8.961, 22.031], [8.886, 8.964, 22.036], [7.43, 5.617, 18.193], [6.223, 7.211, 20.934], [8.889, 5.464, 22.037], [2.342, 7.216, 22.401], [3.641, 1.961, 22.034], [5.983, 5.713, 16.8], [2.309, 2.222, 18.24], [6.224, 10.713, 20.933], [-0.142, 8.966, 20.646], [6.362, 1.637, 16.715], [8.869, 9.723, 15.658], [4.439, 1.762, 15.071], [3.964, 3.17, 17.88], [8.89, 1.967, 22.037], [4.855, 7.496, 17.066], [-0.141, 1.97, 20.646], [2.387, 5.461, 20.448], [0.972, 7.215, 20.93], [8.531, 7.507, 17.446], [4.468, 9.901, 13.906], [-0.142, 5.466, 20.644], [5.79, 7.267, 10.681], [3.927, 4.447, 15.017], [0.687, 6.445, 16.252], [3.473, 9.087, 17.182], [2.919, 9.123, 15.214], [4.09, 1.279, 13.202], [0.212, 7.552, 12.364], [5.72, 5.799, 13.899], [8.539, 3.306, 15.227], [1.594, 2.735, 14.62], [1.008, 10.085, 10.186], [3.707, 5.032, 18.869], [0.428, 3.053, 11.34], [0.473, 9.194, 17.018]]}, "notes_on_the_results": {"known_limit": "Where our DFT code holds a lanthanide's 4f shell in the core, it uses pslibrary's PAW files with an added f projector. That projector was set by agreement with VASP, so a repeat in VASP isn't wholly independent. "}, "run_times": ["melt and quench of 2 cells with the learned potential PET-MAD, 64 runs (158 atoms): 2,025 to 6,160 s each on 4 vCPUs (AMD EPYC, Intel Xeon).", "r²SCAN relaxation in our DFT code, 128 runs (158 atoms): 114 to 981 s each on 16 vCPUs (AMD EPYC, Intel Xeon).", "HSE06 single point in our DFT code, 4 runs (158 atoms): 711 to 928 s each on 16 vCPUs (Intel Xeon)."]}